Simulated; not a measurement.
{"formula": "Ba6RhAu3", "space_group": "P2_1/c", "property": "Bader charges", "method": {"name": "r²SCAN, with Bader's analysis of the density", "program": "our DFT code", "known_error": "In our tests on over 100 crystals, our DFT code's and VASP's mean charges of an element differed by 0.01 e in the median, and by about 0.3 e at most, in perchlorates, where our DFT code's match a calculation with all the electrons."}, "notes": ["Sites are numbered by element in the order of the structure's list, and are given only where an element's atoms differ by 0.05 e or more.", "A Bader charge is not an oxidation state: in a salt it's usually smaller, and in an alloy it also counts how the atoms share the space.", "Our own script averages the atoms' charges, and gives any maximum of the density on a bond between two like atoms of a non-metal or metalloid to those atoms.", "Electrons between the atoms, as in an electride, count as an atom's unless the density has a maximum there.", "The values leave out spin–orbit coupling."], "structure": {"cell": {"a": 7.927, "b": 8.614, "c": 13.699, "beta": 121.97}, "sites": [["Ba", "4e", 0.0893, 0.0559, 0.2412], ["Ba", "4e", 0.2473, 0.6941, 0.0797], ["Ba", "4e", 0.3723, 0.1718, 0.0628], ["Rh", "2a", 0, 0, 0], ["Au", "2d", 0.5, 0, 0.5], ["Au", "4e", 0.3133, 0.1056, 0.7678]], "relaxed_in": "r²SCAN", "starting_structure": "a calculated one from the Alexandria database"}, "values": {"mean_charges_e": {"Ba": 1.05, "Rh": -1.83, "Au": -1.49}, "charges_of_unlike_sites_e": {"Au1": -1.44, "Au2": -1.51}, "mean_basin_volumes_Å3": {"Ba": 35.4, "Rh": 40.5, "Au": 48.0}}, "ground_state": {"method": "r²SCAN", "program": "our DFT code", "energy_above_hull_meV_per_atom": 18, "magnetic_order": "none"}, "run_times": {"this_property": ["Our DFT code, r²SCAN single point with Bader charges (20 atoms, 120 k-points): 38 s on 16 vCPUs (AMD EPYC)."]}}